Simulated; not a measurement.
{"formula": "MoPd5", "space_group": "Cmmm", "property": "relaxed structure and formation energy", "method": {"name": "r²SCAN", "program": "dft", "known_error": "On alloys and other crystals with few anions or none in our tests, it missed measured formation enthalpies by 0.05 eV per atom and volumes by 1.5% on average. Its competing phases and elements may have used any of our builds. Put on one zero, their energies agreed within 0.13 meV per atom in nine of ten, but about one magnetic run in fifty ended in another state."}, "notes": ["A learned potential took the relaxation's first steps, and DFT finished it. No distortion of lower symmetry was looked for, except any that an order of spins or orbitals brings, so the crystal may be unstable against one.", "The hull is built from a list of measured and predicted phases of these elements, in the same method. Most of those were relaxed by a learned potential and then loosely by DFT, which in a few left the potential's cell as it was.", "In our tests the cohesive energies of 22 transition metals missed by 0.4 eV per atom on average, and a compound carries its elements' errors in proportion.", "The states at the Fermi level are averaged over about 0.1 eV.", "A label such as Pd1 counts that element's sites, in the structure's order.", "The formation energy is relative to bcc Mo and fcc Pd (ferromagnetic in r²SCAN, unlike the real metal; the moments lower that metal by about 10 meV per Pd atom).", "Our list of phases has no other structure of this formula, so none was compared.", "r²SCAN can give a metal moments that are too large, or that the real one lacks, and can choose the wrong order."], "structure": {"cell": {"a": 3.927, "b": 11.655, "c": 3.913}, "sites": [["Mo", "2a", 0, 0, 0], ["Pd", "2c", 0.5, 0, 0.5], ["Pd", "4i", 0, 0.3403, 0], ["Pd", "4j", 0, 0.1633, 0.5]], "relaxed_in": "r²SCAN", "before_relaxation": {"source": "a calculated one from the Alexandria database", "space_group": "Cmmm", "cell": {"a": 3.947, "b": 11.781, "c": 3.953}, "sites": [["Mo", "2a", 0, 0, 0], ["Pd", "2c", 0.5, 0, 0.5], ["Pd", "4i", 0, 0.3405, 0], ["Pd", "4j", 0, 0.1631, 0.5]]}}, "values": {"formation_energy_eV_per_atom": -0.057, "energy_above_hull_meV_per_atom": 31, "cohesive_energy_eV_per_atom": 4.41, "band_gap_eV": 0.0, "states_at_fermi_level_per_eV_per_atom": 0.68, "unenhanced_sommerfeld_coefficient_mJ_per_K2_per_mol_of_atoms": 1.61, "density_g_per_cm3": 11.64, "volume_Å3_per_atom": 14.93, "magnetic_order": "antiferromagnetic", "kind_of_order_is_decided_in_this_method": true, "net_moment_μB_per_formula_unit": 0.0, "dimensions_of_bonding": 3, "is_polar": false, "nearest_neighbours_Å": {"Pd–Pd": 2.7, "Mo–Pd": 2.71}, "neighbours": {"Mo": "12 Pd (4 at 2.71, 4 at 2.73 and 4 at 2.77 Å) [cuboctahedron]", "Pd1": "8 Pd (4 at 2.70 and 4 at 2.73 Å) and 4 Mo at 2.77 Å [cuboctahedron]", "Pd2": "10 Pd at 2.70 to 2.88 Å and 2 Mo at 2.71 Å [cuboctahedron]", "Pd3": "2 Mo at 2.73 Å and 10 Pd at 2.73 to 2.84 Å [cuboctahedron]"}, "shortest_distances_of_other_pairs_Å": {"Mo–Mo": 3.91}, "lowest_mixture_of_other_formulas": [{"formula": "MoPd8", "space_group": "I4/mmm", "share_of_atoms": 0.75, "formation_energy_eV_per_atom": -0.092, "structure_is_from": "Alexandria"}, {"formula": "MoPd2", "space_group": "Immm", "share_of_atoms": 0.25, "formation_energy_eV_per_atom": -0.079, "structure_is_from": "the Materials Project"}], "energy_above_that_mixture_meV_per_atom": 31}, "notes_on_the_results": {"notes": ["The relaxed crystal is itself among the listed phases, one from Alexandria."]}, "run_times": {"relaxation_and_ground_state": ["The learned potential PET-MAD, first guess at the structure, which DFT may not use (6 atoms): 12 s on 4 vCPUs (AMD EPYC).", "r²SCAN single point, 8 runs: from 8 s (6 atoms, 324 k-points, light settings) to 32 s (6 atoms, 972 k-points, spin-polarised) on 4 vCPUs (AMD EPYC), summing to 2.3 min.", "r²SCAN single point, 2 runs (12 atoms, spin-polarised): 14 s (200 k-points, light settings) and 27 s (486 k-points) on 16 vCPUs (AMD EPYC).", "r²SCAN relaxation, 2 runs (spin-polarised): 14 s (6 atoms, 400 k-points, 5 steps) and 39 s (12 atoms, 486 k-points, 4 steps) on 16 vCPUs (AMD EPYC).", "r²SCAN single point, 2 runs (12 atoms, spin-polarised, light settings): 58 s (189 k-points) and 61 s (162 k-points) on 4 vCPUs (AMD EPYC).", "r²SCAN single point (12 atoms, 270 k-points, spin-polarised, light settings): 32 s on 16 vCPUs (AMD EPYC).", "r²SCAN single point with band energies (12 atoms, 486 k-points, bands at 320 k-points, spin-polarised): 58 s on 16 vCPUs (AMD EPYC).", "Together these used 67 vCPU-minutes."]}}